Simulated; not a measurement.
{"formula": "Ca7Bi3O2", "space_group": "Cmmm", "property": "relaxed structure and formation energy", "method": {"name": "r²SCAN+rVV10", "program": "dft", "known_error": "On layered crystals in our tests, it missed measured formation enthalpies by 0.08 eV per atom and volumes by 1.9% on average. Its competing phases and elements may have used one too. Put on one zero, their energies agreed within 0.13 meV per atom in nine of ten, but about one magnetic run in fifty ended in another state."}, "notes": ["A learned potential took the relaxation's first steps, and DFT finished it. No distortion of lower symmetry was looked for, except any that an order of spins or orbitals brings, so the crystal may be unstable against one.", "The values with spin–orbit coupling rest on a further run, with no atom moved. All the others leave it out. In our tests on four compounds of Pb, formation energies lay 0.12 eV per atom below measured enthalpies on average without the coupling, and 0.03 below with it.", "The hull is built from a list of measured and predicted phases of these elements, in the same method. Most of those were relaxed by a learned potential and then loosely by DFT, which in a few left the potential's cell as it was.", "Without spin–orbit coupling, which lowers free atoms of Tl, Pb, Bi and Po, the cohesive energy is too high.", "The states at the Fermi level are averaged over about 0.1 eV.", "A label such as Ca1 counts that element's sites, in the structure's order.", "The formation energy is relative to fcc Ca, rhombohedral Bi and O₂ molecules.", "Our list of phases has no other structure of this formula, so none was compared."], "caution": "Some of these results are doubtful; see the notes after them.", "structure": {"cell": {"a": 4.802, "b": 26.318, "c": 4.657}, "sites": [["Ca", "2a", 0, 0, 0], ["Ca", "4i", 0, 0.1985, 0], ["Ca", "4i", 0, 0.4054, 0], ["Ca", "4j", 0, 0.0957, 0.5], ["Bi", "2c", 0.5, 0, 0.5], ["Bi", "4j", 0, 0.3165, 0.5], ["O", "4i", 0, 0.0897, 0]], "relaxed_in": "r²SCAN+rVV10", "before_relaxation": {"source": "a calculated one from the Alexandria database", "space_group": "Cmmm", "cell": {"a": 4.84, "b": 27.146, "c": 4.7}, "sites": [["Ca", "2a", 0, 0, 0], ["Ca", "4i", 0, 0.1992, 0], ["Ca", "4i", 0, 0.406, 0], ["Ca", "4j", 0, 0.0959, 0.5], ["Bi", "2c", 0.5, 0, 0.5], ["Bi", "4j", 0, 0.3167, 0.5], ["O", "4i", 0, 0.0873, 0]]}}, "values": {"formation_energy_eV_per_atom": -1.696, "energy_above_hull_meV_per_atom": 114, "cohesive_energy_eV_per_atom": 4.1, "band_gap_eV": 0.0, "states_at_fermi_level_per_eV_per_atom": 0.32, "unenhanced_sommerfeld_coefficient_mJ_per_K2_per_mol_of_atoms": 0.75, "density_g_per_cm3": 5.3, "volume_Å3_per_atom": 24.53, "magnetic_order": "none", "formation_energy_with_spin_orbit_eV_per_atom": -1.675, "band_gap_with_spin_orbit_eV": 0.0, "states_at_fermi_level_with_spin_orbit_per_eV_per_atom": 0.32, "dimensions_of_bonding": 2, "is_polar": false, "nearest_neighbours_Å": {"Ca–O": 2.33, "Ca–Bi": 3.3}, "neighbours": {"Ca1": "2 O at 2.36 Å (180° apart) and 4 Bi at 3.34 Å", "Ca2": "1 O at 2.86 Å, 6 Bi (4 at 3.37 and 2 at 3.88 Å) and 6 Ca (2 at 3.57, 2 at 3.62 and 2 at 3.64 Å)", "Ca3": "2 O at 2.40 Å (174° apart), 4 Bi (2 at 3.30 and 2 at 3.41 Å) and 4 Ca at 3.34 Å", "Ca4": "2 O at 2.33 Å (172° apart), 4 Bi (2 at 3.33 and 2 at 3.48 Å) and 6 Ca (4 at 3.34 and 2 at 3.43 Å)", "Bi1": "12 Ca (4 at 3.34, 4 at 3.41 and 4 at 3.48 Å) [cuboctahedron]", "Bi2": "10 Ca (8 at 3.30 to 3.37 and 2 at 3.88 Å)", "O": "6 Ca (5 at 2.33 to 2.40 and 1 at 2.86 Å) [OCa₆ octahedron, uneven bonds, angles 86 to 94°]"}, "lowest_mixture_of_other_formulas": [{"formula": "Ca4Bi2O", "space_group": "I4/mmm", "share_of_atoms": 0.875, "formation_energy_eV_per_atom": -1.757, "structure_is_from": "the Materials Project"}, {"formula": "CaO", "space_group": "Fm-3m", "share_of_atoms": 0.083, "formation_energy_eV_per_atom": -3.28, "structure_is_from": "the Materials Project"}, {"formula": "Ca", "share_of_atoms": 0.042}], "energy_above_that_mixture_meV_per_atom": 114}, "notes_on_the_results": {"notes": ["The strongest bonds, judged by their lengths, form layers, and the shortest contact between those is Ca–Ca at 3.62 Å.", "No moments survive from a start with parallel spins.", "The Ca–Ca contact of 3.62 Å isn't counted as a bond, but is at most 5% longer than the bonds in Ca metal, so the crystal's bonding may well be three-dimensional after all."]}, "run_times": {"relaxation_and_ground_state": ["The learned potential PET-MAD, first guess at the structure, which DFT may not use (12 atoms): 16 s on 4 vCPUs (AMD EPYC).", "r²SCAN+rVV10 single point, 4 runs (12 atoms): from 12 s (120 k-points, light settings) to 18 s (120 k-points, spin-polarised, light settings) on 4 vCPUs, summing to 59 s.", "r²SCAN+rVV10 relaxation (12 atoms, 128 k-points, 7 steps): 45 s on 4 vCPUs (Intel Xeon 6975P-C).", "r²SCAN+rVV10 relaxation (12 atoms, 288 k-points, 5 steps): 4 s on one H100 GPU.", "r²SCAN+rVV10 single point with band energies (12 atoms, 144 k-points, bands at 147 k-points): 32 s on 4 vCPUs (AMD EPYC).", "r²SCAN+rVV10 single point with density of states (12 atoms, 72 k-points, 576-point k-mesh for the density of states): 16 s on 4 vCPUs (AMD EPYC 9R45).", "r²SCAN+rVV10+SOC single point with density of states (12 atoms, 72 k-points, 576-point k-mesh for the density of states): 29 s on 16 vCPUs (AMD EPYC).", "Together these used 19 vCPU-minutes and 4 s of an H100."]}}